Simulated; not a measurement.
{"title": "HCl turning OH into H₂O, on bare amorphous InGaZnO₄ (after 1 HCl), with its Cl going to Ga", "sort": "an anion's removal by an acid", "process": "chemical etching, by neutral molecules or atoms in a vacuum, with no ions, light or solvent", "equation": "*Ga + *OH + HCl(g) → *Ga–Cl + H₂O(g)", "notation": "A star marks an atom that is bound to the rest of the solid, a dot a dangling bond, and (g) one molecule or atom in the gas. A cation is written with every halogen that touches it, shared ones included, and without its other anions, so that isn't its valence.", "surface": "bare amorphous InGaZnO₄. The surface had already been through *Ga + *O + HCl(g) → *Ga–Cl + *O–H. Each earlier step gave the lowest such product that a search found, whatever its barrier.", "molecules": ["HCl, hydrogen chloride"], "series": [{"series": "A molecule parts over two of the surface's atoms (the etchant: HCl; the proton's relay: none; the earlier steps: 1 × HCl on one anion; the atoms to which its halves are drawn: a cation and OH)", "what_changes": "the surface and its site", "here": "bare amorphous InGaZnO₄; Ga and OH"}, {"series": "A molecule parts over two of the surface's atoms (the etchant: HX; the proton's relay: none; the surface: bare amorphous InGaZnO₄; the earlier steps: 1 × HX on one O; the atoms to which its halves are drawn: Ga and OH)", "what_changes": "the halogen X", "here": "Cl"}], "method": {"slab": "The slab was cut from a glass that the learned potential PET-MAD-S 1.6 quenched from the melt, and that r²SCAN+rVV10 relaxed to zero stress. Its lower part is held, and carries three split water molecules. That potential placed the water, and annealed the slab, and r²SCAN+rVV10 then chose among several forms. For this record DFT relaxed all but the 49 held atoms of the slab's 95 (Ga₁₂In₁₂Zn₁₂H₇O₅₁Cl), in a periodic cell of 10.83 by 10.76 Å at 88° (1.16 nm²) that is 27.5 Å high.", "dft": "Plane-wave PAW DFT, with a cutoff of 540 eV (around which the plane waves fade out), the Γ point alone, Gaussian smearing of 0.01 eV and a dipole correction. Each gas is one molecule in a box, at the same cutoff. Structures were converged on r²SCAN+rVV10's own forces, to 0.03 eV/Å unless a doubt says otherwise, by our optimiser, in which a learned potential only chooses the next point. Each energy is then a single point with a search for lower electronic states, magnetic ones included. The values in HSE06-D3(BJ), rev-vdW-DF2, RPBE and ωB97M-V are such single points on r²SCAN+rVV10's structures, and not those methods' own minima or saddles. RPBE has no dispersion term, so can put a state that dispersion binds, as it does a large adsorbed molecule, far too high.", "search": "Paths were searched with the potential PET-MAD (PET-MAD-S 1.6, learned from r²SCAN without spin), with D3(BJ) added. From 3 choices of reacting atoms it relaxed 80 poses with the bonds half made, tried to climb from 16 of them to saddles, and drove the bonds from 10 other starts, and found 5 paths, repeats included. The choices were of these sorts: over two bonded atoms; over two atoms that aren't bonded. 2 of the lowest paths were then tried in DFT. The record gives one that runs downhill from the gas if there is one, and otherwise the lowest, preferring those without side reactions. A lower path, or another reaction altogether, may exist. Any barrier between the gas and the path's start wasn't searched for in DFT. Beside those counts, a second search from 40 new starts, with another learned potential, offered DFT one further path. The lowest product was also sought by a second search, from new starts. DFT also relaxed another form of the surface before the step, which was built with the same rearrangement as in one of the step's products.", "warnings": "The optimiser's points go through the program's interface for dynamics, which can warn of a trajectory's energy whenever the search jumps to an unrelated structure. A real change of electronic state at a given structure shows against its single point, and is then listed as a doubt."}, "known_errors": ["This sort of step hasn't been checked against measurements. Where 17 saddles from the same search were set against experiments, mostly for small molecules on silicon and metals, r²SCAN+rVV10's energy from the gas was off by 0.38 eV on average (70% of their mean size), and too low in 16.", "In a random 44 steps with a whole barrier, a harder search from another seed moved that by a mean 0.04 eV (3%), and lowered no highest saddle by over 0.05 eV, but in two it found only a barrier 0.3 or 0.5 eV (5 or 48%) higher. Of eight with a partial or stray path, it lowered one by 1.05 eV (75% of those barriers' mean). Of 11 with no barrier, it gave a saddle in one. ", "Energies are electronic ones, extrapolated to no smearing, with no zero-point, thermal or entropy terms and no spin–orbit coupling. They hold for this slab and coverage, and the slab's size wasn't varied for this case.", "A surface that earlier steps prepared may not be in its lowest form. "], "doubts": ["This is one patch of 1.2 nm² of one glass, whose sites differ from each other and from other patches'.", "Some of these results are doubtful; see the notes after them."], "reacting_bonds": {"mechanism_searched": "The molecule's Cl goes to Ga. Its H goes to OH, which leaves as H₂O.", "site_and_mechanism": "over two bonded atoms", "bonds_to_form": ["Ga81–Cl96", "O66–H97"], "bonds_to_break": ["Cl96–H97"], "bonds_free_to_break_or_stay": ["O66–Ga81"]}, "outcome": "No saddle was found. The atoms were dragged into the product's bonding, and fell out of it when they were let go. So as far as it was followed, the step needs only the rise to the products apart. The rest of the way to the gas wasn't calculated.", "values": [{"quantity": "rise with no saddle", "definition": "The energy of the products apart less that of the path's start. r²SCAN+rVV10 found no saddle on the way. The other methods didn't test for one.", "eV": null, "withheld_because": ["The surface after the step isn't the equation's product, since Ga81–Cl96 parted again as it relaxed."]}, {"quantity": "reaction energy", "definition": "The energy of the products apart less that of the reactants apart. It's negative where the step releases energy. The surface after was relaxed from this path's end, and may not be in its lowest form.", "eV": null, "withheld_because": ["The surface after the step isn't the equation's product, since Ga81–Cl96 parted again as it relaxed."]}, {"quantity": "reaction energy to the lowest product found"}, {"quantity": "reaction energy, from a lower form of the surface", "definition": "The reaction energy to the lowest product found, but counted from another form of the surface before the step, which lies 0.34 eV lower in r²SCAN+rVV10 (with Zn62–Cl94, O66–Ga83 and Zn73–Cl94 formed, and Ga83–Cl94 parted). This case's series take this value.", "eV": {"HSE06-D3(BJ)": -0.43, "rev-vdW-DF2": -0.34, "RPBE": -0.36, "ωB97M-V": -0.31}}], "states": {"about": "All of these are r²SCAN+rVV10's, unless a key names another method. An atom's number is its place in the cell, and a bonded neighbour is any atom within about 1.3 times the sum of the covalent radii, which at a saddle can be a mere contact. Energies count from the surface before the step, with any arriving gas far away. Stiff vibrations are the harmonic ones above 1300 cm⁻¹, of the atoms around the reacting bonds alone. A slab's gap and edges are those of the whole thin slab at its k-points, surface states and underside included, so they aren't the material's own. Where a molecule has no bound empty level, its LUMO is a state of its box. The dipole is the whole cell's, and is positive where its positive end is on top.", "in_order": [{"state": "the surface before the step", "is": "a minimum", "lengths_Å": {"O66–Ga81": 1.77}, "stiff_vibrations_per_cm": [3793], "bonded_neighbours_Å": {"O66": "H95 0.96, Ga81 1.77", "Ga81": "O66 1.77, O67 1.83, O79 1.88, O69 1.91"}, "bader_charges_e": {"O66": -1.22, "Ga81": 1.96}, "gap_eV": {"r²SCAN+rVV10": 1.85, "HSE06-D3(BJ)": 2.92}, "band_edges_from_the_vacuum_eV": {"r²SCAN+rVV10": {"highest_filled": -7.43, "lowest_empty": -5.58}, "HSE06-D3(BJ)": {"highest_filled": -8.22, "lowest_empty": -5.31}}, "dipole_e_Å": -1.41}, {"state": "the arriving gas", "is": "a molecule of HCl", "lengths_Å": {"Cl96–H97": 1.28}, "stiff_vibrations_per_cm": [2974], "bonded_neighbours_Å": {"Cl96": "H97 1.28", "H97": "Cl96 1.28"}, "bader_charges_e": {"Cl96": -0.29, "H97": 0.29}, "homo_lumo_gap_eV": {"r²SCAN+rVV10": 7.77, "HSE06-D3(BJ)": 8.29}}, {"state": "the path's start", "is": "a minimum", "energy_eV": -2.1, "lengths_Å": {"Ga81–Cl96": 3.7, "O66–H97": 0.98, "Cl96–H97": 2.29, "O66–Ga81": 1.96}, "stiff_vibrations_per_cm": [1641, 3290, 3450], "bonded_neighbours_Å": {"O66": "H97 0.98, H95 0.99, Ga81 1.96", "Ga81": "O67 1.77, O79 1.83, O69 1.83, O66 1.96", "Cl96": "Zn62 2.34, Zn73 2.52", "H97": "O66 0.98"}, "bader_charges_e": {"O66": -1.22, "Ga81": 1.97, "Cl96": -0.66, "H97": 0.64, "sum over the atoms from the gas": -0.02}, "gap_eV": {"r²SCAN+rVV10": 1.93, "HSE06-D3(BJ)": 3.06}, "dipole_e_Å": -1.0, "other_bonds_since_the_reactants": "Zn62–Cl96 and Zn73–Cl96 formed"}, {"state": "the path's end", "is": "no minimum, but the point to which the atoms were dragged", "energy_eV": -1.8, "lengths_Å": {"Ga81–Cl96": 2.82, "O66–H97": 0.97, "Cl96–H97": 2.67, "O66–Ga81": 1.98}, "other_bonds_since_the_reactants": "Zn62–Cl96 and Zn73–Cl96 formed"}, {"state": "the surface after the step", "is": "a minimum", "lengths_Å": {"Ga81–Cl96": 3.95}, "bonded_neighbours_Å": {"Ga81": "O67 1.72, O79 1.80, O69 1.80", "Cl96": "Zn62 2.31, Zn73 2.36"}, "bader_charges_e": {"Ga81": 1.89, "Cl96": -0.62}, "gap_eV": {"r²SCAN+rVV10": 1.79, "HSE06-D3(BJ)": 2.92}, "band_edges_from_the_vacuum_eV": {"r²SCAN+rVV10": {"highest_filled": -7.24, "lowest_empty": -5.45}, "HSE06-D3(BJ)": {"highest_filled": -8.09, "lowest_empty": -5.17}}, "dipole_e_Å": -1.31, "other_bonds_since_the_reactants": "Zn62–Cl96 and Zn73–Cl96 formed"}, {"state": "the leaving gas", "is": "a molecule of H₂O", "lengths_Å": {"O66–H97": 0.96}, "stiff_vibrations_per_cm": [1642, 3811, 3912], "bonded_neighbours_Å": {"O66": "H97 0.96, H95 0.96", "H97": "O66 0.96"}, "bader_charges_e": {"O66": -1.13, "H97": 0.57}, "homo_lumo_gap_eV": {"r²SCAN+rVV10": 7.22, "HSE06-D3(BJ)": 7.97}}]}, "structures": {"about": "Positions in Å of the reacting groups and the atoms that hold them, with the vacuum along +z. The minima and saddles are r²SCAN+rVV10's. The slab is periodic in its plane, so two bonded atoms may be printed a cell apart.", "the path's start": "Zn62 9.42 10.82 15.77; O66 8.18 7.15 17.89; O67 7.91 7.79 15.01; O69 10.56 6.77 16.33; Zn73 11.55 8.34 16.14; O79 8.95 4.85 15.86; Ga81 8.75 6.65 16.08; H95 7.31 7.61 17.91; Cl96 10.09 9.69 17.70; H97 8.83 7.84 18.16", "the surface after the step": "Zn62 9.43 10.80 15.78; O67 7.93 7.84 15.00; O69 10.58 6.77 16.31; Zn73 11.53 8.42 16.27; O79 9.01 4.81 15.83; Ga81 8.88 6.60 15.73; Cl96 10.21 9.77 17.69"}, "notes_on_the_results": {"doubts": ["The path's start is a minimum at -2.10 eV in r²SCAN+rVV10, in which Cl96–H97 parted already. No saddle was located for that, and the path covers only the way on from there.", "One of the potential's lowest adsorbed complexes reacted as DFT relaxed it, by this step or another, so there may be a way with no barrier."]}, "run_times": ["search for the lowest product with the learned potential PET-MAD and D3(BJ), 2 runs (95 to 97 atoms): 255 to 663 s each on 16 vCPUs (AMD EPYC).", "r²SCAN+rVV10 relaxation, with the learned potential PET-MAD choosing the steps, 14 runs (93 to 97 atoms): 34 to 156 s each on 16 vCPUs (AMD EPYC, Intel Xeon).", "r²SCAN+rVV10 single point, with a search for lower electronic states, 16 runs (93 to 97 atoms): 44 to 126 s each on 16 vCPUs (AMD EPYC, Intel Xeon, Intel Xeon 6975P-C).", "r²SCAN+rVV10 relaxation of a molecule in the DFT code, with the learned potential PET-MAD choosing the steps, 2 runs (2 to 3 atoms): 11 to 15 s each on 8 vCPUs (AMD EPYC).", "r²SCAN+rVV10 single point of a molecule in the DFT code, with a search for lower electronic states, 2 runs (2 to 3 atoms): 13 to 15 s each on 8 vCPUs (AMD EPYC).", "relaxations with the learned potential PET-MAD and D3(BJ), 2 runs (94 to 95 atoms): 162 to 374 s each on 8 vCPUs (AMD EPYC).", "search for the step's paths with the learned potential PET-MAD and D3(BJ) (97 atoms): 1,622 s on 16 vCPUs (Intel Xeon).", "starts for a second search with the learned potential PET-MAD and D3(BJ) (97 atoms): 303 s on 8 vCPUs (AMD EPYC).", "searches for saddles and their ends with a learned potential, and not DFT (97 atoms): 26 s on one shared H100.", "single points on a second search's paths with the learned potential PET-MAD and D3(BJ) (97 atoms): 77 s on 4 vCPUs (AMD EPYC).", "r²SCAN+rVV10 search for saddles and their ends in the DFT code, with the learned potential PET-MAD choosing the steps (97 atoms): 444 s on 16 vCPUs (AMD EPYC).", "first guesses at the step's saddles with the learned potential PET-MAD and D3(BJ) (97 atoms): 369 s on 16 vCPUs (AMD EPYC).", "relaxations with a learned potential, and not DFT (94 atoms): 20 s on one shared H100.", "checks of the proposed structures with the learned potential PET-MAD and D3(BJ) (97 atoms): 43 s on 8 vCPUs (AMD EPYC).", "rev-vdW-DF2 single point, with a search for lower electronic states, 3 runs (94 to 95 atoms): 49 to 59 s each on 16 vCPUs (Intel Xeon, Intel Xeon 6975P-C).", "RPBE single point, with a search for lower electronic states, 3 runs (94 to 95 atoms): 27 to 55 s each on 16 vCPUs (AMD EPYC, Intel Xeon 6975P-C, Intel Xeon Platinum 8488C).", "HSE06-D3(BJ) single point, with a search for lower electronic states, 2 runs (94 to 95 atoms): 17 to 18 s each on one H100.", "ωB97M-V single point, with a search for lower electronic states, 2 runs (94 to 95 atoms): 25 to 26 s each on one H100.", "rev-vdW-DF2 single point of a molecule in the DFT code, with a search for lower electronic states, 2 runs (2 to 3 atoms): 12 to 15 s each on 8 vCPUs (AMD EPYC).", "RPBE single point of a molecule in the DFT code, with a search for lower electronic states, 2 runs (2 to 3 atoms): 6 to 8 s each on 8 vCPUs (AMD EPYC).", "HSE06-D3(BJ) single point of a molecule in the DFT code, with a search for lower electronic states, 2 runs (2 to 3 atoms): 14 to 16 s each on 8 vCPUs (AMD EPYC).", "ωB97M-V single point of a molecule in the DFT code, with a search for lower electronic states, 2 runs (2 to 3 atoms): 33 to 36 s each on 8 vCPUs (AMD EPYC).", "HSE06-D3(BJ) single point, with a search for lower electronic states (95 atoms): 14 s on one H200.", "ωB97M-V single point, with a search for lower electronic states (95 atoms): 22 s on one H200.", "rev-vdW-DF2 single points on 2 structures in the DFT code, with a search for lower electronic states (97 atoms): 65 s on 16 vCPUs (AMD EPYC).", "RPBE single points on 2 structures in the DFT code, with a search for lower electronic states (97 atoms): 68 s on 16 vCPUs (Intel Xeon).", "HSE06-D3(BJ) single points on 2 structures in the DFT code, with a search for lower electronic states (97 atoms): 24 s on one H200.", "ωB97M-V single points on 2 structures in the DFT code, with a search for lower electronic states (97 atoms): 54 s on one H200.", "r²SCAN+rVV10 force constants by finite differences in the DFT code, 3 runs (94 to 97 atoms): 179 to 302 s each on 16 vCPUs (AMD EPYC).", "r²SCAN+rVV10 force constants by finite differences in the DFT code, 2 runs (2 to 3 atoms): 27 to 40 s each on 8 vCPUs (AMD EPYC)."]}